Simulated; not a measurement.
{"material": "amorphous Sb₅Se₆₁S₃₄", "nominal_atomic_percent": {"S": 34.0, "Sb": 5.0, "Se": 61.0}, "how_its_cells_were_made": "A learned potential (a NEP) cooled 6 melts of about 100 atoms (starting temperature 1200 K) at 0.7 K/ps, under 0.3 GPa, and another, PET-MAD, annealed them. VASP, in r²SCAN+rVV10 without spin, then relaxed each glass's atoms and volume at 0 K. The melts were cooled under a load, which was chosen to bring six trial glasses near their measured densities. So fast a quench leaves more disorder than a real glass has, and the composition may really crystallise or unmix.", "cell": "Number 1 of 6. One cell's values scatter about the glass's.", "atoms_in_the_cell": {"S": 34, "Sb": 4, "Se": 61}, "structure": {"method": "A learned potential's quench, last relaxed in r²SCAN+rVV10 by our DFT code.", "cubic_cell_side_angstrom": 14.35, "positions_angstrom": {"S": [[11.47, 4.12, 4.04], [9.18, 4.18, 9.11], [10.22, 0.66, 6.1], [2.1, 7.02, 7.58], [2.21, 4.74, 10.61], [0.58, 11.03, 4.26], [13.51, 3.5, 9.35], [1.03, 11.48, 9.12], [6.6, 13.29, 8.6], [14.29, 1.5, 9.63], [11.85, 10.2, 12.95], [0.11, 3.69, 0.16], [5.19, 12.27, 4.93], [0.85, 5.3, 1.11], [3.56, 7.85, 12.33], [5.52, 5.06, 0.23], [8.55, 13.51, 8.98], [12.44, 10.43, 1.92], [4.65, 11.32, 6.67], [11.99, 10.53, 5.71], [0.16, 8.28, 11.57], [2.46, 5.85, 4.32], [8.65, 11.13, 0.61], [0.1, 4.0, 7.64], [4.12, 3.82, 13.89], [6.18, 3.83, 7.6], [9.25, 13.28, 5.58], [8.05, 2.98, 13.22], [2.45, 0.13, 13.81], [11.92, 9.43, 9.26], [13.0, 0.55, 10.82], [2.38, 10.53, 3.5], [2.26, 13.46, 12.06], [12.57, 6.31, 13.36]], "Sb": [[2.54, 4.66, 8.2], [10.15, 11.49, 7.13], [13.2, 11.53, 9.65], [8.36, 1.39, 0.81]], "Se": [[10.47, 5.83, 13.85], [7.52, 7.88, 1.2], [13.56, 4.53, 12.58], [3.36, 2.7, 2.96], [13.53, 6.25, 2.24], [13.47, 8.35, 8.18], [7.14, 6.85, 7.83], [4.9, 2.72, 12.01], [5.81, 10.66, 3.54], [2.75, 2.63, 11.12], [1.18, 1.82, 2.81], [6.05, 1.6, 8.15], [8.17, 6.87, 3.21], [10.17, 2.62, 10.37], [6.25, 5.71, 11.13], [13.45, 5.09, 4.28], [12.64, 12.09, 12.15], [1.65, 8.63, 2.48], [8.27, 1.74, 11.4], [9.42, 9.07, 0.44], [3.59, 7.63, 1.7], [11.92, 13.15, 8.12], [4.64, 11.18, 10.77], [8.37, 10.63, 11.05], [4.31, 8.84, 14.15], [8.48, 4.68, 2.38], [11.51, 1.93, 13.62], [10.01, 7.66, 6.58], [9.79, 6.51, 11.63], [10.27, 14.29, 14.18], [1.3, 14.26, 4.13], [2.64, 14.35, 7.59], [6.27, 3.94, 2.12], [4.19, 13.48, 10.89], [6.93, 1.91, 4.71], [12.13, 0.73, 4.98], [7.26, 3.9, 5.68], [10.2, 4.02, 7.17], [3.32, 3.84, 4.98], [3.44, 7.14, 5.79], [4.58, 0.88, 6.45], [14.15, 6.86, 9.94], [5.13, 14.31, 1.72], [6.35, 10.73, 12.28], [13.73, 12.06, 2.64], [13.31, 9.5, 0.1], [11.52, 6.01, 7.37], [6.52, 10.73, 7.66], [6.52, 8.53, 6.39], [5.26, 6.79, 9.33], [2.14, 9.23, 11.32], [13.52, 0.96, 13.02], [10.98, 8.79, 4.77], [11.67, 2.12, 3.12], [7.72, 7.45, 11.89], [9.03, 12.87, 11.08], [3.33, 13.09, 0.99], [6.76, 13.9, 0.0], [9.21, 11.95, 2.6], [8.11, 10.42, 4.02], [0.88, 0.8, 6.32]]}}, "density": {"method": "The volume that VASP's r²SCAN+rVV10 gave after the learned potential's quench.", "known_error": "It was about 4% under the measured density in 32 chalcogenide glasses and films.", "g_per_cm3": 3.59}, "thermal_conductivity": {"method": "Calculated by the harmonic theory of Allen and Feldman, in r²SCAN+rVV10 without spin, by our plane-wave PAW DFT code. That relaxed the cell's atoms again at its volume, to 0.003 eV/Å, and found its force constants by perturbation theory, at 300 eV and Γ. They were interpolated to 4×4×4 wavevectors. The long-ranged forces of the Born charges are left out in this cell, where the filled and empty levels at that k-point, which may be a defect's, lie within 0.5 eV, and the levels there are smeared by 0.05 eV. A mode's diffusivity sums its couplings to the others by the heat flux, and we gave that sum's delta function a Gaussian's standard deviation of 0.4 meV, which is four spacings of the lower half of the modes. The modes have Bose–Einstein statistics, and the structure is frozen at every temperature. Anharmonicity, the long free paths of sound waves, any electrons' heat and a film's interfaces are left out.", "known_error": "It usually reads low, and it failed its check on changes. For about 35 chalcogenide glasses and films at room temperature, it gave a median of about 0.75 of the measured value, and 0.6 to 1.15 for eight in ten. Most bulk selenides read about 0.7, as did Ge₂Sb₂Te₅, the best-measured film, while one laboratory's films and two Te-rich glasses mostly read high. It followed the changes among bulk Ge–Ga–Se glasses, but among like tellurides it did worse than assuming none. Other temperatures are unchecked, and many such glasses soften or crystallise below 600 K.", "at_300_k_w_per_m_k": 0.136, "along_x_y_and_z_at_300_k_w_per_m_k": [0.13, 0.149, 0.128], "by_temperature_w_per_m_k": {"100 K": 0.127, "150 K": 0.132, "200 K": 0.134, "250 K": 0.135, "300 K": 0.136, "400 K": 0.136, "500 K": 0.136, "600 K": 0.137}}, "run_times": ["r²SCAN+rVV10 relaxation, perturbation theory and Allen–Feldman sums in our DFT code (99 atoms): 857 s on 16 vCPUs (AMD EPYC)."]}